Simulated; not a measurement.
{"formula": "In2SnO5", "space_group": "Cmcm", "property": "point defect", "of": {"defect": "In vacancy"}, "method": {"name": "HSE06 supercell at one k-point, with the atoms held where r²SCAN left them after a search in PBEsol, and corrected for its size", "program": "VASP 6.6.1, with our DFT code for the band gap and the permittivities, and pydefect 0.10.1 for the correction"}, "notes": ["Charges from +3 to −3 were calculated, in a supercell of 80 atoms whose images lie 10.5 Å apart. There, at one mean-value k-point, away from Γ, VASP relaxed 59 defect structures with PBEsol, and then, with r²SCAN, the best at each charge that the defect held. A relaxation stops, often at its first step in the second functional, once it is predicted to gain under 4 meV more in the first or 8 meV in the second, and that gain is counted. One that runs out of steps may have up to 50 meV left. The size correction (after Kumagai and Oba) uses a static permittivity of 8.4 to 12.8 by axis.", "VASP then ran HSE06 on seven of the defect's structures and on the perfect cell, with the atoms held. Those are the states that were stable in r²SCAN or might become so, and the hybrid hasn't tested any other charge. The valence-band top is the perfect cell's highest level, moved by r²SCAN's step from its k-point to the true top, and the gap of 2.9 eV is HSE06's by our DFT code. These values leave out spin–orbit coupling, which hardly changes the ground state's gap.", "At a charge of −1 or above, the vacancy's holes can bond the anions around it in many ways. So further starting structures brought those anions together, or moved one towards the empty site. The most promising new structures, if any, were also relaxed in r²SCAN, and count where it finds them clearly lower. A still lower one isn't ruled out.", "Each charge's spin was chosen at a k-point that splits degenerate levels, and in PBEsol unless another came close there, so a higher one may be the true one. Only the nearest neighbours are listed, so longer bonds may be left out.", "The remaining notes are on the crystal's structure and ground state.", "The gap of an oxide of Zn, Cd, In or tetravalent Sn in r²SCAN is often half the real one."], "caution": "Some of these results are doubtful; see the notes after them.", "values": {"host_band_gap_eV": 2.92, "stable_charges": [2, 1, 0, -2, -3], "further_charges_may_be_stable": true, "transition_levels": [{"charges": "+2/+1", "above_valence_band_eV": 0.75, "below_conduction_band_eV": 2.17}, {"charges": "+1/0", "above_valence_band_eV": 1.62, "below_conduction_band_eV": 1.3}, {"charges": "0/-2", "above_valence_band_eV": 1.95, "below_conduction_band_eV": 0.98}, {"charges": "-2/-3", "above_valence_band_eV": 2.54, "below_conduction_band_eV": 0.38}]}, "structure": {"cell": {"a": 4.019, "b": 10.726, "c": 10.5}, "sites": [["Sn", "4c", 0, 0.182, 0.25], ["In", "8f", 0, 0.1379, 0.5668], ["O", "4c", 0, 0.7451, 0.25], ["O", "8f", 0, 0.0503, 0.1158], ["O", "8f", 0, 0.2995, 0.0866]], "relaxed_in": "r²SCAN", "starting_structure": "a guess, made by putting other elements into a known structure and scaling its cell"}, "ground_state": {"method": "r²SCAN", "program": "our DFT code", "energy_above_hull_meV_per_atom": 58, "magnetic_order": "none"}, "notes_on_the_results": {"notes": ["As the Fermi level rises through the gap, the defect's charge goes from +2 to +1, then 0, then −2, then −3. (+2/+1) lies 0.75 eV above the valence-band top and 2.17 eV below the conduction-band bottom. (+1/0) lies 1.62 eV above the valence-band top and 1.30 eV below the conduction-band bottom. (0/−2) lies 1.95 eV above the valence-band top and 0.98 eV below the conduction-band bottom. It takes more than one electron at once (negative U), and there the charge −1 lies 0.23 eV higher. (−2/−3) lies 2.54 eV above the valence-band top and 0.38 eV below the conduction-band bottom.", "Counting from the valence-band top, the study from r²SCAN's energies, in the same gap, has (+2/+1) at 0.82 eV; (+1/0) at 1.68 eV; (0/−2) at 1.77 eV; (−2/−3) at 2.51 eV.", "At a charge of −3, its 6 nearest O (at first 2.08 to 2.37 Å away) move by up to 0.5 Å outwards. At a charge of −2, with one unpaired electron and 73% of the atoms' spin on one O, its 6 nearest O (at first 2.08 to 2.37 Å away) move by up to 0.4 Å outwards. At a charge of 0, with one unpaired electron and 73% of the atoms' spin on one O, one O atom nearby moves 1.7 Å, and then has 1 O at 1.37 Å. At a charge of +1, with two unpaired electrons and 82% of the atoms' spin on two O, one O atom nearby moves 1.8 Å towards the site, and then has 1 O at 1.27 Å. At a charge of +2, with one unpaired electron and 74% of the atoms' spin on two O, one O atom nearby moves 1.9 Å, into the empty site, and then has 2 O at 1.36 to 1.45 Å.", "At a charge of +2, HSE06 leaves a force of 2.9 eV/Å, net of any in the perfect cell, on an atom, so that state might gain up to some tenths of an eV by relaxing.", "The study in r²SCAN has these doubts, which the hybrid hasn't tested. With the Fermi level at the valence-band top, Sn on In's site and a distant vacancy of Sn together cost 1.7 eV less, so there this vacancy may turn into such a pair.", "HSE06 often makes so wide a gap too narrow, by a few tenths of an eV or, in the widest, by over 2 eV, so levels may lie further from one edge or both than is given, and one just inside the true gap may be missed."], "on_the_method": {"known_error": "This sort of defect wasn't checked systematically, but donors' levels deeper than 0.1 eV were 0.3 eV from measured ones on average, and anion vacancies' 0.5 eV."}}, "run_times": {"this_property": ["Our DFT code, r²SCAN single point (16 atoms, 48 k-points): 8 s on 4 vCPUs (AMD EPYC).", "Our DFT code, HSE06 single point with band energies (16 atoms, 81 k-points, bands at 3 k-points): 2.0 min on 16 vCPUs (AMD EPYC).", "Our DFT code, r²SCAN single point with band energies (16 atoms, 96 k-points, bands at 4 k-points): 9 s on 4 vCPUs (AMD EPYC).", "Our DFT code, r²SCAN DFPT Γ-point phonons, permittivity and Born charges with their ground state (16 atoms, 80 k-points, further k-points of its own for the field's response): 72 s on 16 vCPUs (AMD EPYC).", "pydefect, finite-size charge corrections, 68 runs: 2 to 4 s each on 4 vCPUs (AMD EPYC), summing to 2.9 min.", "Its runs, timed or not, include those on the perfect crystal, and the semilocal search for the defect's structures."]}}